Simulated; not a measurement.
{"formula": "Hf", "space_group": "P6_3/mmc", "property": "electron–phonon coupling and superconductivity", "method": {"name": "Harmonic phonons and their coupling to the electrons by linear response in PBEsol, with spin–orbit coupling, and then the isotropic Eliashberg equations, with an assumed μ* of 0.13, the conventional value (arXiv:cond-mat/9604124), which we take at the phonons' root mean square energy", "program": "dft", "known_error": "In our tests on 11 heavy superconductors it gave 0.4 to 3.4 times the measured transition temperatures, and typically 0.8 times."}, "notes": ["The mesh of phonons stands for a supercell 13 Å wide. The electrons' smearing of 0.4 eV, with which the phonons were calculated, can hide a weak charge-density wave.", "Our own script gets the gap at 0 K, which is Δ and not 2Δ, from the isotropic transition by Mitrović's fit, the coherence length from that gap, and the penetration depth from λ and the plasma energy, as means over directions for a crystal without defects.", "It's in PBEsol since the DFT code's linear response in r²SCAN doesn't take spin–orbit coupling."], "caution": "Some of these results are doubtful; see the notes after them.", "structure": {"cell": {"a": 3.198, "c": 5.047}, "sites": [["Hf", "2c", "1/3", "2/3", 0.25]], "relaxed_in": "r²SCAN", "starting_structure": "a measured one from the Crystallography Open Database"}, "values": {"electron_phonon_coupling_lambda": 0.42, "three_lowest_branches_share_of_lambda_percent": 61, "most_strongly_coupled_share_of_the_zone_that_gives_half_of_lambda_percent": 29, "superconducting_temperature_K": 0.28, "superconducting_temperature_at_other_mu_star_K": {"0.10": 0.62, "0.16": 0.1}, "superconducting_temperature_anisotropic_K": 0.32, "superconducting_temperature_by_mcmillans_formula_K": 0.32, "superconducting_temperature_by_allen_and_dynes_formula_K": 0.33, "superconducting_gap_meV": 0.043, "london_penetration_depth_nm": 58, "coherence_length_nm": 1500, "sommerfeld_coefficient_with_phonon_enhancement_mJ_per_K2_per_mol_of_formula_units": 2.5, "states_of_both_spins_at_fermi_level_per_eV_per_atom": 0.74, "plasma_energy_eV": 4.1, "root_mean_square_fermi_speed_1e6_m_per_s": 0.43, "coupling_weighted_logarithmic_mean_phonon_energy_meV": 11, "coupling_weighted_root_mean_square_phonon_energy_meV": 12, "lambda_times_mean_square_phonon_energy_meV2": 60, "phonon_energy_below_which_half_of_lambda_lies_meV": 11, "highest_phonon_energy_meV": 20}, "measured": ["The measured resistivity is 33.1 μΩ cm, at 293 K (quoted by Wikipedia).", "The measured superconducting critical temperature is 0.128 K (quoted by Novoselov et al., arXiv:1802.07531, 2018).", "The measured Sommerfeld coefficient is 2.15 mJ/K² per mole of formula units (quoted by Krnel et al., Materials, 2022).", "A measured resistivity includes scattering by defects, and in a magnet by spins.", "A measured coefficient includes the enhancement of the electrons' mass by phonons and by spin fluctuations.", "Measured: Sommerfeld coefficient 2.15 mJ/(K²·mol of atoms).", "Measured: electron–phonon coupling constant 0.34 (by McMillan's formula, from Tc and Debye temperature, mu* = 0.13).", "Measured: electron–phonon coupling constant 0.34 (empirical, from tunnelling, Tc and specific heat).", "Measured: electron–phonon coupling constant 0.34 (by McMillan's formula).", "Measured: superconducting temperature 0.128 K (hcp).", "Measured: superconducting temperature 0.13 K (crystalline bulk element, uncharged).", "Measured: superconducting temperature 0.13 K (hexagonal)."], "ground_state": {"method": "r²SCAN", "program": "dft", "energy_above_hull_meV_per_atom": 0, "magnetic_order": "none"}, "notes_on_the_results": {"notes": ["The values aren't for the structure given, but for the one to which it relaxes again in PBEsol without spin–orbit coupling, where its volume is 3.4% smaller.", "The anisotropic transition temperature is from equations that let the gap vary over the Fermi surface, and follow the density of states away from the Fermi level. At a quarter of that temperature, the middle 90% of the states at the Fermi level have gaps of 0.034 to 0.055 meV, a spread of 46% of their mean. With a transition under 1 K, that spread is unsure, and isn't among the values.", "With an eighth of the points on the mesh for the Fermi surface, λ comes out 4% higher, and the transition within 0.1 K. The full mesh's density of states is within 3% of the converged one. The phonons' own mesh wasn't refined. The phonons were calculated directly at only some of the wavevectors that would double the primitive cell, so an instability there could be missed. They are only interpolated at q = (0, 0, 0.5) and q = (0.5, 0, 0.5) in the reciprocal axes of the cell that is given.", "The remaining notes are on the crystal's structure and ground state.", "Learned potentials relaxed some other structures of this formula and put them higher, and DFT didn't calculate them, so one may still be lower."]}, "run_times": {"this_property": ["PBEsol single point (2 atoms, 245 k-points): 2 s on 4 vCPUs (AMD EPYC).", "PBEsol relaxation, 2 runs (2 atoms, 5 steps): 26 s (2,560 k-points) and 28 s (5,733 k-points) on 4 vCPUs (AMD EPYC).", "PBEsol+SOC DFPT electron–phonon coupling with its ground state, Boltzmann resistivity and Eliashberg equations (2 atoms, 1,296 k-points, 48-point q-mesh, 24,576-point fine k- and q-mesh): 24 min on 60 vCPUs (Intel Xeon).", "Together these used 24 vCPU-hours."]}}